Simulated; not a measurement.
{"formula": "YRhIn", "space_group": "Pnma", "property": "electric field gradients and quadrupole couplings", "method": {"name": "r²SCAN", "program": "dft", "known_error": "In our tests on 74 crystals, 83 quadrupole couplings of various elements lay typically 10% from the measured ones, and within 25% four times in five, though small ones can be far off."}, "notes": ["The gradients are for atoms at rest. Vzz is the tensor's principal value of largest size. A coupling is the size of eQVzz/h, for the isotope's tabulated quadrupole moment Q (Stone, IAEA, INDC(NDS)-0833, 2021).", "Spin–orbit coupling is left out, which can move the gradients at and beside In. In our tests it moved some heavy elements' by next to nothing, and Bi's in Bi₂Se₃ by over half."], "caution": "Some of these results are doubtful; see the notes after them.", "values": {"sites": {"Y": {"Vzz_1e21_V_per_m2": 3.71, "asymmetry": 0.1}, "Rh": {"Vzz_1e21_V_per_m2": 8.76, "asymmetry": 0.54}, "In": {"Vzz_1e21_V_per_m2": -10.2, "asymmetry": 0.3, "Vzz_axis": "at 30° to its shortest bond (to Rh)", "isotope": "115In", "quadrupole_coupling_size_MHz": 190, "highest_NQR_line_MHz": 31.5}}}, "structure": {"cell": {"a": 7.028, "b": 4.27, "c": 8.446}, "sites": [["Y", "4c", 0.0378, 0.25, 0.1771], ["Rh", "4c", 0.2488, 0.25, 0.8719], ["In", "4c", 0.1419, 0.25, 0.5608]], "relaxed_in": "r²SCAN", "starting_structure": "a calculated one from the Alexandria database"}, "ground_state": {"method": "r²SCAN", "program": "dft", "energy_above_hull_meV_per_atom": 0, "magnetic_order": "none"}, "notes_on_the_results": {"notes": ["By Löwdin's projections, In's p orbital along the axis of Vzz holds 0.87 electrons, and the two across it 0.72 each on average. These counts move charge from anions to cations, so they compare only between sites with like neighbours, and to about 0.03 electron. In our tests an imbalance of under 0.2 electron followed the gradient poorly.", "At Y and Rh, a coarser mesh of k-points may change the gradient by up to a quarter, or by 0.04 × 10²¹ V/m² where it is small."]}, "run_times": {"this_property": ["r²SCAN single point with electric field gradients (12 atoms, 756 k-points): 16 s on 16 vCPUs (Intel Xeon).", "r²SCAN single point with electric field gradients (12 atoms, 320 k-points): 25 s on 4 vCPUs (Intel Xeon).", "r²SCAN single point (12 atoms, 320 k-points): 69 s on 4 vCPUs (Intel Xeon).", "Together these used 11 vCPU-minutes."]}}